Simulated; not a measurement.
{"formula": "BaMg2PtAg", "space_group": "I4mm", "property": "surface energy and work function", "of": {"face": "(1 1 0)", "terminations": ["2 Mg, with BaPtAg at 1.58 Å beneath it as cut", "BaPtAg, with 2 Mg at 1.58 Å beneath it as cut"]}, "method": {"name": "r²SCAN on a slab", "program": "dft", "known_error": "In our r²SCAN tests, work functions were 0.2 eV too low on average and up to 0.7 (37 faces of 16 crystals), and five elements' mean surface energies within 21% of measurement; compounds' are untested."}, "notes": ["The surface stress is rough: in our test on one face of a metal, it went from 0.8 to 1.9 N/m with the mesh and the thickness.", "The cut breaks 10.3 Ba–Mg (3.67 to 3.94 Å), 5.1 Ba–Ag (3.46 Å), 5.1 Ba–Pt (3.46 Å), 5.1 Mg–Ag (2.88 Å), 5.1 Mg–Mg (3.15 Å) and 5.1 Mg–Pt (2.69 Å) bonds per nm², for the two new faces together.", "The slab's two sides differ, so its energy and stress are their means, and any pair of numbers is in the order of the terminations.", "The slab is bare and stoichiometric. A learned potential (PET-OMat) chose its cut and starting positions, from which r²SCAN relaxed it, with its middle held. A reconstruction may have been missed, and no other thickness was tried.", "The values leave out spin–orbit coupling."], "values": {"mean_surface_energy_J_per_m2": 0.79, "work_function_eV": [3.49, 2.77], "mean_tensile_surface_stress_averaged_over_directions_N_per_m": 0.4, "outer_atoms_move_out_from_slab_middle_A": [{"Mg": -0.1}, {"Pt": -0.34, "Ag": -0.1, "Ba": 0.02}]}, "structure": {"cell": {"a": 4.459, "c": 12.334}, "sites": [["Ba", "2a", 0, 0, 0], ["Mg", "4b", 0, 0.5, 0.2365], ["Pt", "2a", 0, 0, 0.6146], ["Ag", "2a", 0, 0, 0.3843]], "relaxed_in": "r²SCAN", "starting_structure": "a calculated one from the Open Quantum Materials Database", "slab": {"atoms": 25, "thickness_A": 15.8, "surface_cell": {"a": 6.31, "b": 6.93, "gamma": 117.1}}}, "ground_state": {"method": "r²SCAN", "program": "dft", "energy_above_hull_meV_per_atom": 45, "magnetic_order": "none"}, "notes_on_the_results": {"notes": ["Another cut of this face gives 0.77 J/m²."]}, "run_times": {"this_property": ["The learned potential PET-OMat, first guess at the structure, which DFT may not use (5 atoms): 11 s on 4 vCPUs (AMD EPYC).", "The learned potential PET-OMat, screening and relaxations of candidate slabs, 4 runs (at most 112 atoms): from 30 s (1 face) to 98 s (12 faces) on 16 vCPUs (AMD EPYC), summing to 3.7 min.", "r²SCAN relaxation in a fixed cell, 6 runs (cell with vacuum, 4 steps): from 21 s (15 atoms, 81 k-points) to 3.4 min (40 atoms, 30 k-points) on 16 vCPUs (Intel Xeon), summing to 9.1 min.", "r²SCAN single point, 9 runs: from 25 s (15 atoms, 169 k-points, cell with vacuum) to 2.1 min (50 atoms, 45 k-points, cell with vacuum) on 16 vCPUs (Intel Xeon), summing to 11 min.", "r²SCAN single point, 3 runs (5 atoms): from 99 s (1,701 k-points) to 4.2 min (1,664 k-points) on 4 vCPUs (Intel Xeon), summing to 8.5 min.", "Together these used 7.0 vCPU-hours.", "These runs were for 6 cuts of its faces together."]}}